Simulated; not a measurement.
{"formula": "SrAl4O7", "space_group": "C2/c", "property": "phonon spectrum", "method": {"name": "harmonic phonons by finite displacements in r²SCAN", "program": "The DFT code for the forces and phonopy 4.13 for the interpolation, with our own scripts for the force constants and sums", "known_error": "In our tests of r²SCAN on insulators without moments, the highest optical frequency at Γ, without any longitudinal shift, was typically 1.3% from the measured one (91 crystals) and the entropy at 298 K 1.2% (62), with nine in ten within about 6 and 4%, but one soft polar mode was 30% too low."}, "notes": ["The force constants are from frozen waves at 6 distinct wavevectors, on a superlattice that is at least 11 Å across.", "The LO–TO splitting is from Born charges and ε∞ found by perturbation theory with r²SCAN.", "The optical frequencies at Γ are without the shift of the longitudinal modes.", "The sums over the modes are given whether or not the crystal survives to each temperature, and leave out anharmonicity and thermal expansion.", "An instability between the calculated wavevectors could be missed, as could a weak one to a uniform strain.", "The Debye temperature is that of a Debye spectrum with the same mean frequency, and can lie far from the usual one, which rests on the sound waves.", "The dispersion's lines are in the reciprocal axes of the conventional cell, and run from Γ up to the wave that doubles the primitive cell. A point with * is interpolated, which is least sure for the lowest branches, and can make a real mode imaginary. At ζ = 0 the longitudinal modes have their shift for that direction.", "Wavevectors q are in the reciprocal axes of the conventional cell.", "The remaining notes are on the crystal's structure and ground state.", "The gap in r²SCAN is typically 20 to 30% too narrow, by our tests."], "values": {"has_imaginary_modes": false, "highest_frequency_cm-1": 1016, "optical_frequencies_at_gamma_cm-1": [100, 108, 118, 120, 129, 153, 157, 160, 168, 171, 178, 191, 191, 194, 215, 218, 239, 241, 252, 262, 272, 289, 308, 308, 310, 318, 342, 342, 344, 357, 384, 387, 390, 398, 398, 414, 432, 435, 441, 527, 550, 561, 566, 582, 616, 625, 640, 651, 658, 665, 675, 680, 685, 708, 730, 737, 750, 756, 787, 825, 825, 846, 863, 870, 894, 921, 923, 956, 963], "highest_longitudinal_frequency_at_gamma_cm-1": 1016, "frequencies_at_zone_boundary_cm-1": {"q = (1, 0, 0)": [39, 78, 83, 90, 107, 123, 124, 124, 133, 161, 161, 166, 173, 180, 189, 194, 201, 221, 222, 227, 250, 252, 272, 281, 285, 288, 300, 316, 331, 348, 350, 359, 365, 369, 374, 377, 383, 398, 424, 427, 446, 446, 537, 539, 576, 578, 595, 607, 641, 643, 644, 645, 674, 676, 678, 698, 713, 713, 735, 757, 762, 824, 825, 844, 859, 868, 882, 911, 921, 925, 935, 995], "q = (1/2, 1/2, 0)": [70, 83, 90, 90, 100, 118, 136, 141, 147, 151, 162, 166, 172, 174, 175, 190, 192, 207, 217, 221, 229, 232, 282, 288, 290, 301, 314, 318, 319, 335, 357, 358, 370, 375, 376, 383, 385, 412, 415, 416, 446, 462, 543, 546, 558, 574, 607, 618, 629, 632, 645, 654, 659, 676, 677, 695, 711, 719, 742, 747, 794, 800, 824, 825, 851, 855, 877, 902, 926, 935, 985, 986], "q = (1/2, 1/2, 1/2)": [81, 93, 104, 114, 115, 123, 129, 142, 148, 156, 170, 175, 193, 201, 206, 212, 231, 233, 247, 250, 258, 266, 280, 294, 298, 301, 307, 316, 317, 333, 340, 345, 346, 361, 368, 377, 398, 407, 416, 429, 449, 469, 491, 508, 524, 563, 596, 603, 618, 628, 652, 664, 671, 686, 708, 710, 726, 729, 744, 751, 766, 769, 854, 854, 864, 878, 885, 890, 932, 940, 946, 966], "q = (1, 0, 1/2)": [92, 92, 106, 106, 121, 121, 153, 153, 167, 167, 177, 177, 194, 194, 206, 206, 215, 215, 235, 235, 251, 251, 271, 271, 291, 291, 308, 308, 335, 335, 357, 357, 367, 367, 384, 384, 406, 406, 429, 429, 453, 453, 504, 504, 520, 520, 592, 592, 620, 620, 652, 652, 701, 701, 717, 717, 720, 720, 748, 748, 768, 768, 852, 852, 866, 866, 898, 898, 931, 931, 954, 954], "q = (0, 0, 1/2)": [96, 96, 112, 112, 125, 125, 133, 133, 161, 161, 179, 179, 191, 191, 209, 209, 226, 226, 239, 239, 256, 256, 284, 284, 302, 302, 315, 315, 317, 317, 330, 330, 357, 357, 382, 382, 409, 409, 441, 441, 459, 459, 482, 482, 547, 547, 603, 603, 615, 615, 656, 656, 685, 685, 704, 704, 738, 738, 745, 745, 767, 767, 856, 856, 880, 880, 892, 892, 930, 930, 948, 948]}, "dispersion_cm-1": {"(ζ, 0, 0)": {"ζ = 0": [0, 0, 0, 100, 108, 118, 125, 129, 153, 157, 160, 171, 178, 186, 191, 191, 194, 215, 218, 239, 241, 252, 262, 287, 289, 308, 310, 316, 318, 342, 343, 344, 361, 384, 390, 393, 398, 398, 424, 432, 435, 441, 527, 561, 566, 578, 582, 616, 629, 640, 651, 658, 665, 677, 680, 685, 708, 730, 737, 750, 787, 825, 825, 846, 851, 863, 870, 921, 923, 933, 956, 963], "ζ = 1/2*": [45, 51, 83, 97, 99, 115, 121, 132, 144, 145, 162, 162, 174, 180, 184, 196, 197, 218, 218, 244, 245, 247, 267, 288, 296, 306, 309, 309, 323, 341, 344, 346, 364, 375, 384, 385, 390, 409, 417, 420, 444, 449, 534, 541, 560, 588, 605, 610, 632, 639, 649, 652, 665, 677, 677, 691, 709, 723, 735, 757, 773, 824, 825, 845, 858, 860, 877, 921, 924, 925, 938, 985], "ζ = 1": [39, 78, 83, 90, 107, 123, 124, 124, 133, 161, 161, 166, 173, 180, 189, 194, 201, 221, 222, 227, 250, 252, 272, 281, 285, 288, 300, 316, 331, 348, 350, 359, 365, 369, 374, 377, 383, 398, 424, 427, 446, 446, 537, 539, 576, 578, 595, 607, 641, 643, 644, 645, 674, 676, 678, 698, 713, 713, 735, 757, 762, 824, 825, 844, 859, 868, 882, 911, 921, 925, 935, 995]}, "(0, ζ, 0)": {"ζ = 0": [0, 0, 0, 100, 108, 118, 120, 129, 153, 160, 168, 171, 178, 179, 191, 192, 194, 215, 218, 239, 241, 253, 262, 272, 289, 308, 310, 312, 319, 342, 344, 345, 357, 385, 387, 390, 398, 398, 414, 432, 435, 458, 550, 551, 561, 566, 584, 616, 625, 647, 651, 658, 665, 675, 680, 685, 708, 737, 748, 750, 756, 787, 825, 825, 846, 870, 874, 894, 923, 956, 963, 1016], "ζ = 1/2*": [38, 73, 97, 100, 115, 116, 122, 136, 143, 158, 159, 166, 173, 181, 190, 196, 196, 211, 212, 215, 229, 230, 268, 278, 297, 304, 309, 313, 327, 345, 348, 359, 368, 373, 376, 388, 394, 400, 414, 416, 456, 459, 532, 563, 564, 576, 590, 614, 625, 636, 644, 654, 663, 676, 677, 699, 711, 725, 741, 755, 762, 816, 824, 827, 850, 854, 878, 902, 924, 952, 956, 1004], "ζ = 1": [39, 78, 83, 90, 107, 123, 124, 124, 133, 161, 161, 166, 173, 180, 189, 194, 201, 221, 222, 227, 250, 252, 272, 281, 285, 288, 300, 316, 331, 348, 350, 359, 365, 369, 374, 377, 383, 398, 424, 427, 446, 446, 537, 539, 576, 578, 595, 607, 641, 643, 644, 645, 674, 676, 678, 698, 713, 713, 735, 757, 762, 824, 825, 844, 859, 868, 882, 911, 921, 925, 935, 995]}, "(0, 0, ζ)": {"ζ = 0": [0, 0, 0, 100, 108, 118, 122, 129, 153, 157, 160, 171, 178, 191, 191, 194, 212, 218, 224, 239, 241, 252, 262, 273, 289, 308, 308, 310, 318, 342, 343, 344, 359, 384, 390, 398, 398, 411, 425, 432, 435, 441, 527, 559, 561, 566, 582, 616, 631, 640, 651, 658, 665, 680, 685, 708, 728, 730, 737, 750, 762, 787, 825, 846, 863, 870, 893, 921, 921, 923, 956, 964], "ζ = 1/4*": [60, 65, 103, 111, 119, 125, 128, 146, 148, 162, 170, 171, 179, 183, 200, 209, 218, 223, 228, 239, 245, 265, 269, 279, 284, 291, 293, 307, 329, 332, 341, 353, 363, 378, 381, 394, 395, 416, 423, 434, 444, 448, 511, 534, 548, 555, 582, 603, 634, 640, 642, 657, 663, 688, 699, 718, 727, 734, 739, 754, 754, 781, 838, 857, 865, 875, 891, 912, 923, 931, 945, 962], "ζ = 1/2": [96, 96, 112, 112, 125, 125, 133, 133, 161, 161, 179, 179, 191, 191, 209, 209, 226, 226, 239, 239, 256, 256, 284, 284, 302, 302, 315, 315, 317, 317, 330, 330, 357, 357, 382, 382, 409, 409, 441, 441, 459, 459, 482, 482, 547, 547, 603, 603, 615, 615, 656, 656, 685, 685, 704, 704, 738, 738, 745, 745, 767, 767, 856, 856, 880, 880, 892, 892, 930, 930, 948, 948]}}, "density_of_states": {"bin_width_cm-1": 100, "percent_of_modes": [4, 17, 15, 16, 8, 6, 11, 9, 8, 6, 0]}, "mean_frequency_cm-1": 458, "mean_frequency_by_element_cm-1": {"Sr": 136, "Al": 482, "O": 490}, "debye_temperature_of_the_mean_frequency_K": 879, "widest_gap_cm-1": 0, "zero_point_energy_meV_per_atom": 85.2, "vibrational_free_energy_meV_per_atom": {"50 K": 85, "100 K": 84, "200 K": 77, "298 K": 64, "600 K": -7, "1000 K": -155}, "vibrational_entropy_J_per_K_mol_atoms": {"50 K": 0.8, "100 K": 3.4, "200 K": 9.7, "298 K": 15.6, "600 K": 29.3, "1000 K": 41.1}, "isochoric_heat_capacity_J_per_K_mol_atoms": {"50 K": 2.0, "100 K": 6.1, "200 K": 12.5, "298 K": 16.7, "600 K": 22.0, "1000 K": 23.8}, "isochoric_specific_heat_at_298_K_J_per_g_K": 0.651, "mean_on_site_force_constant_N_per_m": {"Sr": 117, "Al": 461, "O": 294}, "rms_displacement_along_one_axis_at_298_K_Å": {"Sr": 0.085, "Al": 0.07, "O": 0.086}, "rms_displacement_along_one_axis_at_0_K_Å": {"Sr": 0.041, "Al": 0.044, "O": 0.057}, "rms_displacement_by_axis_at_298_K_Å": {"Sr": {"a": 0.095, "b": 0.079, "c": 0.084}, "Al": {"a": 0.072, "b": 0.069, "c": 0.067}, "O": {"a": 0.092, "b": 0.086, "c": 0.083}}}, "structure": {"cell": {"a": 13.059, "b": 9.03, "c": 5.549, "beta": 106.18}, "sites": [["Sr", "4e", 0, 0.1894, 0.25], ["Al", "8f", 0.1215, 0.4402, 0.7654], ["Al", "8f", 0.1685, 0.0867, 0.7942], ["O", "4e", 0, 0.475, 0.25], ["O", "8f", 0.119, 0.0377, 0.045], ["O", "8f", 0.1249, 0.259, 0.6704], ["O", "8f", 0.1903, 0.445, 0.0971]], "relaxed_in": "r²SCAN", "starting_structure": "a measured one from the Crystallography Open Database"}, "ground_state": {"method": "r²SCAN", "program": "dft", "energy_above_hull_meV_per_atom": 13, "magnetic_order": "none"}, "notes_on_the_results": {"notes": ["The zone's boundary is listed only where a wave doubles the cell. The softest mode there has 43% of its kinetic energy on Sr, 33% on O and 24% on Al, and moves the atoms mostly along a.", "The spectrum has no gap wider than 6 cm⁻¹."]}, "run_times": {"this_property": ["r²SCAN single point (24 atoms, 48 k-points): 16 s on 4 vCPUs (AMD EPYC).", "r²SCAN single point, 167 runs: from 7 s (24 atoms, 48 k-points) to 47 s (48 atoms, 24 k-points) on 16 vCPUs, summing to 50 min.", "r²SCAN DFPT permittivity and Born charges with their ground state (24 atoms, 32 k-points, further k-points of its own for the field's response): 13 s on 16 vCPUs (AMD EPYC).", "phonopy, phonon spectrum and thermal properties from given force constants (24 atoms): 9 s on 4 vCPUs (AMD EPYC).", "phonopy, phonon density of states from given force constants (24 atoms): 4 s on 4 vCPUs (AMD EPYC).", "phonopy, phonon dispersion from given force constants (24 atoms): 3 s on 4 vCPUs (AMD EPYC).", "Together these used 13 vCPU-hours."]}}